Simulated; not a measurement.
{"formula": "Hf5Zr2N2", "space_group": "C2/m", "property": "plasma frequency and Fermi velocity", "method": {"name": "r²SCAN", "program": "The DFT code and BoltzTraP2 26.3.1", "known_error": "In our tests on 28 metals, its plasma frequencies missed the measured ones by 13% in the median and were mostly too high, most of all in the magnets Fe and FeSn, at 1.7 and 2.6 times the measured."}, "notes": ["BoltzTraP2 interpolated the bands from 2664 irreducible k-points. The sums over the Fermi surface are at 300 K, without spin–orbit coupling. The plasma frequency is Drude's, unscreened. All electrons are taken to have one mean free path λ, which isn't calculated. Correlations that make electrons heavier are left out."], "values": {"plasma_frequency_eV": 2.52, "rms_fermi_velocity_1e5_m_per_s": 2.24, "resistivity_times_mean_free_path_1e-16_ohm_m2": 19.7, "lowest_plasma_frequency_eV": 2.22, "highest_plasma_frequency_eV": 2.78, "resistivity_times_mean_free_path_along_best_axis_1e-16_ohm_m2": 16.4, "resistivity_times_mean_free_path_along_worst_axis_1e-16_ohm_m2": 23.7}, "structure": {"cell": {"a": 10.265, "b": 4.438, "c": 7.252, "beta": 98.11}, "sites": [["Hf", "2a", 0, 0, 0], ["Hf", "4i", 0.1414, 0, 0.4185], ["Hf", "4i", 0.2836, 0, 0.8657], ["Zr", "4i", 0.4213, 0, 0.2953], ["N", "4i", 0.2091, 0, 0.1398]], "relaxed_in": "r²SCAN", "starting_structure": "a calculated one from the Alexandria database"}, "ground_state": {"method": "r²SCAN", "program": "dft", "energy_above_hull_meV_per_atom": 99, "magnetic_order": "none"}, "notes_on_the_results": {"notes": ["The plasma frequency is 2.78 eV at 2° from the normal to the bc plane, 2.53 at 2° from c and 2.22 along b, with a root mean square of 2.52. On their own k-mesh, these sums have 0.88 states per eV and atom at the Fermi level.", "The resistivity times λ is 16.4 × 10⁻¹⁶ Ω m² at 3° from the normal to the bc plane, 20.3 at 3° from c and 23.7 along b, with a harmonic mean of 19.7."]}, "run_times": {"this_property": ["r²SCAN single point with band energies, 8 runs (9 atoms, 288 k-points): from 17 s (bands at 396 k-points) to 51 s (bands at 1,332 k-points) on 16 vCPUs, summing to 3.9 min.", "BoltzTraP2, band interpolation and Boltzmann transport, 4 runs (9 atoms): from 3 s (6 bands, 396 irreducible k-points) to 32 s (6 bands, 2,664 irreducible k-points) on 4 vCPUs, summing to 46 s.", "Together these used 66 vCPU-minutes."]}}